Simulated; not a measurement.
{"formula": "C8H24MnN2Se10Sn4", "space_group": "I-4", "property": "altermagnetism and spin splitting", "method": {"name": "r²SCAN+rVV10", "program": "dft", "known_error": "Its classing of a given order agreed with a second analysis for all 137 antiferromagnets in our tests, so it is as sure as the calculated order and structure."}, "notes": ["The values leave out spin–orbit coupling.", "The remaining notes are on the crystal's structure and ground state.", "Without a U, the gap in r²SCAN+rVV10 of a compound with moments on an open d shell can be several times too narrow.", "r²SCAN+rVV10 can choose the wrong magnetic order, or give one to a crystal that really has none."], "structure": {"cell": {"a": 9.835, "c": 15.335}, "sites": [["N", "2a", 0, 0, 0], ["N", "2c", 0, 0.5, 0.25], ["H", "8g", 0.0284, 0.149, 0.0961], ["H", "8g", 0.0512, 0.3611, 0.1517], ["H", "8g", 0.0585, 0.7046, 0.2355], ["H", "8g", 0.0699, 0.1353, 0.9028], ["H", "8g", 0.0908, 0.3752, 0.3453], ["H", "8g", 0.095, 0.8087, 0.0143], ["Mn", "2b", 0, 0, 0.5], ["Sn", "8g", 0.0829, 0.3117, 0.6567], ["C", "8g", 0.0361, 0.6182, 0.1934], ["C", "8g", 0.0549, 0.8887, 0.0562], ["Se", "4f", 0, 0.5, 0.5547], ["Se", "8g", 0.1101, 0.7832, 0.7485], ["Se", "8g", 0.1293, 0.8069, 0.4292]], "relaxed_in": "r²SCAN+rVV10", "starting_structure": "a measured one from the Crystallography Open Database"}, "values": {"is_altermagnet": false, "largest_spin_moment_within_a_sphere_μB": 4.27}, "ground_state": {"method": "r²SCAN+rVV10", "program": "dft", "energy_above_hull_meV_per_atom": 66, "magnetic_order": "antiferromagnetic"}, "notes_on_the_results": {"notes": ["In the calculated order, spins are opposed in all of the Mn–Mn pairs at 9.84 Å and in half at 10.35 Å. The real crystal's pattern can be another.", "It isn't an altermagnet, since a translation takes one spin's atoms to the other's, which makes the two spins' bands the same at every k-point. None of the orders that were searched is one.", "The remaining notes are on the crystal's structure and ground state.", "The spins lie 9.8 Å or more apart and hardly couple, so they would be paramagnetic at all but the lowest temperatures."]}}